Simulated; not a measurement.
{"film": "amorphous In–Ga–Zn oxide (In:Ga:Zn = 10:1:1)", "defect": "one H in an oxygen vacancy", "method": "Plane-wave PAW DFT in VASP 6.6.1, with the potentials In_d, Ga_d_GW, Zn, O and H, at 450 eV, in a periodic amorphous cell of about 72 metal atoms, made self-consistent at the one k-point (¼, ¼, ¼). Each run begins with a rough one in PBEsol, which in a charged cell gives a BRMIX warning, as it starts from neutral atoms. Every run is a single point at a structure that r²SCAN relaxed in our DFT code, in a cell that a learned potential had quenched. A defect's structure is a minimum from a search about one site. It needn't be the lowest there, nor its charge the stable one. The cell has one defect for about 100 O, and a uniform background cancels any charge. Its O are matched to the perfect film's by the least movement, which also names any vacant site, and a distance from the defect is from the nearest of that site and its H. r²SCAN and LAK are meta-GGAs, and HSE06 is a screened hybrid. A hyperfine coupling, as ESR or ENDOR sees it, is between the cell's one unpaired electron and a nucleus, with the atoms at rest, scalar relativity and no spin–orbit coupling. It has an isotropic (Fermi contact) part and a dipolar one, and its principal values include both. The core's polarisation is included for O, and left out for the metals. The nuclear g-factors are 5.586 for ¹H, −0.758 for ¹⁷O, 1.231 for ¹¹⁵In, 1.344 for ⁶⁹Ga and 0.350 for ⁶⁷Zn, from PySCF's table. An atom's spin is that within its own sphere, so the atoms' spins add up to less than one, and H's small sphere holds only about 37% of a neutral H atom's. The spread is the share of the atoms over which the spin lies, by the participation ratio of their spins' sizes. The pattern's standard deviation is that in field of all the ESR lines together, resolved splittings included, from the couplings of all the cell's In, Ga and H, taken as those isotopes, over all directions, at a g of 2 and in a much greater field. It isn't one line's width, and where one nucleus gives most of it, ESR may see separate lines. In, Ga and Zn count as bonded to O within 2.65, 2.35 and 2.5 Å, and to H within 2.45, 2.2 and 2.25, and H to O within 1.3.", "film's_making": "The film is modelled by 7 cubic, periodic and stoichiometric cells of 177 atoms, with no surface and no hydrogen of their own. A learned potential cooled each from a melt, at 30 K/ps from 1,900 to 700 K, at no pressure. Most compositions were cooled more slowly, but those like this one then tend to crystallise. 1 more of this film's cells was dropped for beginning to crystallise. r²SCAN relaxed the cells to zero pressure, though a cube keeps a shear stress of about 1 GPa, and aged them: it put a vacancy (neutral, and +2) or a proton at each O, or a hydride beside each metal atom, relaxed, undid that and relaxed again, and kept any form that was over 0.04 eV lower with no O–O or metal–metal bond. A wider search can still find lower ones. A sputtered or ALD film isn't made so, and its structure may differ.", "known_errors": "Such a form is almost never the stable one, and many sites have none. Of about 2,100, 99% lay over the mean of the two neighbouring charges in HSE06, and a neutral H atom by 1.7 to 3.2 eV. In eight small radicals in r²SCAN, each element's largest principal values were on average within 3% of those of PySCF with all electrons. In another, whose spin lies in a p orbital of O, r²SCAN's isotropic part there was 50% too large, and HSE06's 4%. At a Zn with spin in its d shell, the core's term that is left out can exceed the isotropic coupling. In six defects' cells in r²SCAN, four k-points moved the largest isotropic coupling by at most 3%, though in three the gap closed, so a larger cell, which wasn't tried, might not hold the electron so. LAK's and HSE06's values are at r²SCAN's structure, and would differ at their own. No second code has repeated a film.", "lab_check": "Against the largest principal values at ten nuclei, of interstitial Zn in ZnSe, H in CaF₂, muonium in MgO and the radicals ZnH, GaO and InO, HSE06's median miss was 5%, with eight within 30%, which passes our bars of 15% and three quarters. r²SCAN's was 5%, and LAK's 6%. But the only Ga and In among them, in GaO and InO, were 46 and 68% too small in HSE06, 30 and 44% in r²SCAN, and 10 and 12% in LAK. We found no measured coupling of a vacancy, or in a film.", "series": "Hyperfine couplings: single H atoms in oxygen vacancies in amorphous In–Ga–Zn oxide (In:Ga:Zn = 10:1:1)", "cell": {"name": "cell 4, site 130", "atoms_with_no_defect": "In60 Ga6 Zn6 O105", "side_Å": 13.36, "film's_density_g/cm³": 6.57}, "charge": "0", "hydrogen_is": "H on metal", "metals_about_the_vacant_site_in_the_perfect_film": "In2Ga", "atoms_within_4_Å_of_the_defect_or_described_below,_by_their_numbers_in_this_cell,_xyz_in_Å": "the vacant site: -0.48 0.30 -0.24; H 176: 0.00 0.00 0.00; Ga 64: 0.31 -1.20 1.03; In 13: 0.32 0.44 -2.51; O 164: 1.99 1.16 -1.36; In 27: -2.25 2.09 0.90; O 88: -1.32 -1.59 1.89; O 118: 0.55 -2.74 0.06; O 130: -1.06 1.48 2.37; O 151: -3.52 0.83 -0.21; O 114: 1.70 -1.27 2.24; O 172: -1.39 3.28 -0.54; O 141: -2.93 -1.60 -1.03; In 29: 0.62 3.20 -1.06; O 127: -1.68 0.30 -3.33; O 162: 0.50 -1.54 -3.04; In 21: 3.35 -0.59 -0.73; O 78: -0.04 2.50 -2.94; In 26: -3.30 -1.46 0.97; In 20: -3.44 0.21 -2.18; O 99: 1.46 3.11 0.86; In 54: 0.92 -3.21 -1.91; In 44: 3.32 -4.73 -3.54; In 48: 5.37 1.61 2.68; In 59: 3.98 -3.71 -0.35; O 156: 4.90 -1.93 0.30", "about_this_form": ["This form is a separate and much higher structure, and not the next lower charge's form with one electron fewer.", "In r²SCAN this form's highest filled level lies over the conduction edge or within 0.3 eV of it, so in a larger cell the band may take its electrons."], "electrons": "one more than O²⁻, OH⁻, H⁻ and H₂ need", "spin's_spread": {"r²SCAN": 0.033, "LAK": 0.029, "HSE06": 0.026}, "atom_with_the_most_spin_in_its_sphere": {"r²SCAN": "In 21", "LAK": "In 21", "HSE06": "In 21"}, "nuclei,_which_are_any_H_and_the_atoms_with_the_most_spin_or_contact_density": [{"nucleus": "¹H of atom 176", "neighbours_(and_how_many_O_each_metal_has)": "Ga at 1.61 Å (3 O); nearest O at 2.68 and 2.79 Å", "spin_in_s,_p_and_d": {"r²SCAN": "0.008 0.000 0.000", "LAK": "0.007 0.000 0.000", "HSE06": "0.007 0.000 0.000"}, "isotropic_coupling_MHz": {"r²SCAN": 29.7, "LAK": 27.3, "HSE06": 25.1}, "principal_values_MHz": {"r²SCAN": [28.1, 28.8, 32.2], "LAK": [25.7, 26.3, 30.0], "HSE06": [23.3, 24.0, 28.0]}}, {"nucleus": "¹¹⁵In of atom 21", "neighbours": "O at 2.03, 2.22, 2.29 and 2.30 Å; nearest metal In at 3.06 Å", "from_the_defect_Å": 3.48, "in_the_perfect_film": "O at 2.04, 2.05, 2.05, 2.30 and 2.38 Å; nearest metal Ga at 3.08 Å", "moved_from_there_Å": 3.76, "spin_in_s,_p_and_d": {"r²SCAN": "0.187 0.085 -0.003", "LAK": "0.205 0.095 -0.008", "HSE06": "0.221 0.084 0.000"}, "isotropic_coupling_MHz": {"r²SCAN": 6015, "LAK": 6506, "HSE06": 6374}, "principal_values_MHz": {"r²SCAN": [5930, 5936, 6180], "LAK": [6407, 6415, 6695], "HSE06": [6283, 6289, 6550]}}, {"nucleus": "¹⁷O of atom 156", "neighbours_(and_how_many_O_each_metal_has)": "Ga at 1.93 Å (4 O), In at 2.10 Å (4 O), In at 2.26 Å (5 O), In at 2.29 Å (4 O)", "from_the_defect_Å": 5.27, "in_the_perfect_film": "Ga at 1.88 Å (4 O), In at 2.06 Å (4 O), In at 2.07 Å (5 O)", "moved_from_there_Å": 0.12, "spin_in_s,_p_and_d": {"r²SCAN": "0.010 0.049 0.000", "LAK": "0.010 0.053 0.000", "HSE06": "0.012 0.049 0.000"}, "isotropic_coupling_MHz": {"r²SCAN": -97, "LAK": -96, "HSE06": -107}, "principal_values_MHz": {"r²SCAN": [-87, -88, -117], "LAK": [-87, -87, -116], "HSE06": [-96, -96, -128]}}, {"nucleus": "¹⁷O of atom 164", "neighbours_(and_how_many_O_each_metal_has)": "In at 2.16 Å (5 O), In at 2.30 Å (6 O), In at 2.30 Å (4 O), In at 2.40 Å (5 O), In at 2.48 Å (5 O)", "from_the_defect_Å": 2.68, "in_the_perfect_film": "In at 2.16 Å (5 O), In at 2.18 Å (5 O), In at 2.20 Å (6 O), In at 2.22 Å (6 O)", "moved_from_there_Å": 0.13, "spin_in_s,_p_and_d": {"r²SCAN": "0.006 0.041 0.000", "LAK": "0.006 0.046 0.000", "HSE06": "0.006 0.042 0.000"}, "isotropic_coupling_MHz": {"r²SCAN": -52.4, "LAK": -54.2, "HSE06": -54.7}, "principal_values_MHz": {"r²SCAN": [-44.2, -44.5, -68.4], "LAK": [-45.7, -46.1, -70.8], "HSE06": [-46.0, -46.3, -71.8]}}, {"nucleus": "¹¹⁵In of atom 44", "neighbours": "O at 2.01, 2.05, 2.09 and 2.09 Å; nearest metal In at 3.27 Å", "from_the_defect_Å": 6.77, "in_the_perfect_film": "O at 2.01, 2.05, 2.06 and 2.10 Å; nearest metal In at 3.29 Å", "moved_from_there_Å": 0.12, "spin_in_s,_p_and_d": {"r²SCAN": "0.006 0.004 0.001", "LAK": "0.006 0.005 0.001", "HSE06": "0.006 0.004 0.001"}, "isotropic_coupling_MHz": {"r²SCAN": 172, "LAK": 155, "HSE06": 159}, "principal_values_MHz": {"r²SCAN": [167, 168, 181], "LAK": [150, 151, 166], "HSE06": [154, 154, 168]}}, {"nucleus": "¹¹⁵In of atom 48", "neighbours": "O at 2.16, 2.16, 2.18, 2.19, 2.27 and 2.42 Å; nearest metal In at 3.22 Å", "from_the_defect_Å": 6.21, "in_the_perfect_film": "O at 2.17, 2.20, 2.21, 2.23, 2.23 and 2.25 Å; nearest metal In at 3.20 Å", "moved_from_there_Å": 0.04, "spin_in_s,_p_and_d": {"r²SCAN": "0.004 0.002 0.001", "LAK": "0.003 0.002 0.001", "HSE06": "0.004 0.002 0.001"}, "isotropic_coupling_MHz": {"r²SCAN": 114, "LAK": 86, "HSE06": 98}, "principal_values_MHz": {"r²SCAN": [112, 112, 119], "LAK": [84, 84, 92], "HSE06": [95, 96, 104]}}, {"nucleus": "¹¹⁵In of atom 59", "neighbours": "O at 1.98, 1.99, 2.08 and 2.10 Å; nearest metal In at 3.20 Å", "from_the_defect_Å": 5.45, "in_the_perfect_film": "O at 2.01, 2.03, 2.04 and 2.06 Å; nearest metal In at 3.39 Å", "moved_from_there_Å": 0.29, "spin_in_s,_p_and_d": {"r²SCAN": "0.003 -0.001 0.000", "LAK": "0.002 -0.002 0.000", "HSE06": "0.004 0.000 0.000"}, "isotropic_coupling_MHz": {"r²SCAN": 107, "LAK": 69, "HSE06": 105}, "principal_values_MHz": {"r²SCAN": [105, 106, 111], "LAK": [66, 68, 74], "HSE06": [102, 103, 110]}}], "ESR_pattern's_standard_deviation_mT": {"whole": {"r²SCAN": 618.1, "LAK": 668.1, "HSE06": 654.7}, "without_the_nucleus_that_adds_most": {"r²SCAN": 30.2, "LAK": 23.6, "HSE06": 26.4}}, "run_times": ["r²SCAN single point with spin, and hyperfine couplings, in VASP (177 atoms): 1,310 s on 16 vCPUs (Intel Xeon).", "LAK single point with spin, and hyperfine couplings, in VASP (177 atoms): 4,558 s on 16 vCPUs (AMD EPYC).", "HSE06 single point with spin, and hyperfine couplings, in VASP (177 atoms): 4,252 s on 32 vCPUs (AMD EPYC)."]}